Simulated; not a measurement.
{"formula": "Sr2NiPdP2", "space_group": "P-6m2", "property": "plasma frequency and Fermi velocity", "method": {"name": "r²SCAN", "program": "The DFT code and BoltzTraP2 26.3.1", "known_error": "In our tests on 28 metals, its plasma frequencies missed the measured ones by 13% in the median and were mostly too high, most of all in the magnets Fe and FeSn, at 1.7 and 2.6 times the measured."}, "notes": ["BoltzTraP2 interpolated the bands from 816 irreducible k-points. The sums over the Fermi surface are at 300 K, without spin–orbit coupling. The plasma frequency is Drude's, unscreened. All electrons are taken to have one mean free path λ, which isn't calculated. Correlations that make electrons heavier are left out.", "These are the figures of the magnetic order that is given, and can change much with that order."], "caution": "The crystal's structure or ground state is in some doubt; see the notes after the results.", "structure": {"cell": {"a": 4.036, "c": 8.947}, "sites": [["Sr", "2g", 0, 0, 0.2444], ["Ni", "1c", "1/3", "2/3", 0], ["Pd", "1f", "2/3", "1/3", 0.5], ["P", "1d", "1/3", "2/3", 0.5], ["P", "1e", "2/3", "1/3", 0]], "relaxed_in": "r²SCAN", "starting_structure": "a calculated one from the Open Quantum Materials Database"}, "values": {"plasma_frequency_eV": 4.49, "rms_fermi_velocity_1e5_m_per_s": 5.39, "resistivity_times_mean_free_path_1e-16_ohm_m2": 16.1, "lowest_plasma_frequency_eV": 0.49, "highest_plasma_frequency_eV": 5.49, "resistivity_times_mean_free_path_along_best_axis_1e-16_ohm_m2": 10.9, "resistivity_times_mean_free_path_along_worst_axis_1e-16_ohm_m2": 434, "spin_polarisation_of_current_percent": -3}, "ground_state": {"method": "r²SCAN", "program": "dft", "energy_above_hull_meV_per_atom": 49, "magnetic_order": "ferromagnetic", "kind_of_order_is_decided_in_this_method": false}, "notes_on_the_results": {"notes": ["The plasma frequency is 5.49 eV in the ab plane and 0.49 along c, with a root mean square of 4.49.", "The resistivity times λ is 10.9 × 10⁻¹⁶ Ω m² in the ab plane and 434 along c, with a harmonic mean of 16.1.", "The mean plasma frequency is 3.13 eV for the majority spin and 3.23 eV for the minority spin, which add in squares. In these sums the two spins have 0.17 and 0.39 states per eV and atom, with root-mean-square velocities of 6.81 and 4.64 × 10⁵ m/s. With one relaxation time, the current's spin polarisation is 3%, in favour of the minority spin.", "The remaining notes are on the crystal's structure and ground state.", "The magnetic order is undecided, since the lowest states are too close to rank with confidence. DFT often gives a metal weak moments that the real one lacks, so this one's may not be real."]}, "run_times": {"this_property": ["r²SCAN single point with band energies (6 atoms, 864 k-points, bands at 76 k-points, spin-polarised): 33 s on 4 vCPUs (AMD EPYC).", "r²SCAN single point with band energies, 6 runs (6 atoms, 864 k-points, spin-polarised): from 16 s (bands at 150 k-points) to 29 s (bands at 816 k-points) on 16 vCPUs (AMD EPYC), summing to 2.0 min.", "BoltzTraP2, band interpolation and Boltzmann transport, 4 runs (6 atoms, 8 bands): from 11 s (150 irreducible k-points) to 23 s (816 irreducible k-points) on 4 vCPUs (AMD EPYC), summing to 59 s.", "Together these used 38 vCPU-minutes."]}}